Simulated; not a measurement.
{"material": "amorphous Sr₀.₇Hf₀.₃O₁.₃ on Si", "family": "amorphous insulators on silicon, germanium and other cubic channels", "design": {"channel": "Si", "host": "Sr", "guest": "Hf", "share": 0.3, "nitrogen": 0}, "what": "one periodic stack of amorphous Sr₀.₇Hf₀.₃O₁.₃ and Si(001), with two interfaces", "formula": "Hf14Sr33O77Si88", "method": "A stack is periodic, with two abrupt interfaces on Si(001), and has no native oxide, interlayer, hydrogen or fixed charge. The insulator has just enough extra anions to take the electrons of the faces' cut bonds. The insulator was melted and quenched between the faces by the learned potential PET-MAD, with every mass set to 25 u, under restraints that keep the channel whole, its back bonds free of anions, the anions apart and the film unpolarised. Then r²SCAN relaxed it for up to about eight steps at one k-point, with the channel's inner planes held, and lined up the two sides by the potentials at their atoms. The insulator's edges are medians over 6 cells of the glass alone, which PET-MAD quenched and r²SCAN relaxed. They are from PBE0 with 1/ε∞ of exact exchange, in one snapshot of PET-MAD's zero-point and 300 K vibrations. The channel's edges are HSE06's at r²SCAN's lattice, with the valence edge raised as spin–orbit coupling raises r²SCAN's. The code is our DFT code, but for the channel's lattice and spin–orbit shift and the glass's ε∞, which are VASP's.", "check_against_measurements": {"summary": "This method failed its check, against internal photoemission from one group on 12 channels and photoemission from seven groups on silicon. Between channels, a change in the insulator's conduction edge over the channel's valence edge was 0.68 eV off (root mean square), where 0.5 was allowed and predicting no change gives 0.70. A change of insulator was 0.69 eV off for electrons, against 0.64, and 0.87 for holes, against 0.92. Without silica, both were about twice as far off as predicting no change. Against internal photoemission, the conduction edges of insulators other than silica lay 0.5 eV too low on silicon, on average, and 0.5 eV too high on germanium. Barriers for holes were 0.7 eV too high on average, and Al₂O₃'s and HfO₂'s on silicon 0.9 to 2.3 eV too high. Nine of the alloy channels weren't compared, SiGe among them. The channel's gap, which the barrier for electrons subtracts, is unchecked, as are the density, the permittivity and the bonds.", "properties": {}}, "caveats": ["The potential feels no long-range field, and it sets where the ions near the interface end up, and so the interface's dipole. Melting eight pairs again in r²SCAN moved their mean barriers by up to 0.7 eV, and the standard errors leave that out.", "A stack has a gap if r²SCAN gives it over 0.3 eV at its one k-point. The others are averaged in, and the mean is unsound if they are the majority.", "By our own rule, a cell is partly crystallised if its cations' strongest Bragg peak is over half a perfect crystal's. Glassy ones have 0.15 to 0.4 of it, and some lie between.", "The hybrid's gaps of these glasses can miss those of real films by about 2 eV either way. Silica's is 9.9 eV against a measured 8.9 (Afanas'ev and Stesmans, 2000)."], "this_stack": {"electron_barrier_ev": 0.939, "hole_barrier_ev": 3.267, "r2scan_gap_at_one_k_point_ev": 1.043}, "mean_of_all_stacks": {"electron_barrier_ev": 1.361, "hole_barrier_ev": 2.845, "percent_with_a_gap": 100.0}, "partly_crystallised": false, "strongest_bragg_peak_of_the_cations": 0.272, "mean_atom_of_the_channel_faces": {"bonds_to_insulator_anions": 2.062, "bonds_to_insulator_cations": 0.0, "bonds_along_the_face": 0.0, "share_with_under_four_bonds": 0.0}, "largest_force_left_ev_angstrom": 0.087, "quench_ps": 14.4, "structure_from_learned_potential": {"lattice_angstrom": [[10.88, 0.0, 0.0], [0.0, 10.88, 0.0], [0.0, 0.0, 33.144]], "sites_fractional": [["Si", 0.9728, 0.9624, 0.4122], ["Si", 0.2617, 0.2674, 0.408], ["Si", 0.983, 0.4774, 0.41], ["Si", 0.2709, 0.7692, 0.4118], ["Si", 0.4725, 0.9942, 0.4074], ["Si", 0.7766, 0.2577, 0.4141], ["Si", 0.4792, 0.4723, 0.4107], ["Si", 0.7563, 0.7637, 0.4047], ["Si", 0.1225, 0.3755, 0.3676], ["Si", 0.368, 0.1298, 0.3662], ["Si", 0.1201, 0.865, 0.3706], ["Si", 0.3774, 0.6234, 0.3712], ["Si", 0.6276, 0.3651, 0.3727], ["Si", 0.8793, 0.1188, 0.3709], ["Si", 0.6202, 0.8833, 0.3675], ["Si", 0.872, 0.6181, 0.3693], ["Si", 0.9996, 0.2462, 0.3282], ["Si", 0.2423, 0.9969, 0.3285], ["Si", 0.9974, 0.744, 0.3283], ["Si", 0.2502, 0.5028, 0.3286], ["Si", 0.5021, 0.2498, 0.3281], ["Si", 0.7502, 0.0038, 0.3279], ["Si", 0.4996, 0.7491, 0.3285], ["Si", 0.7446, 0.4954, 0.3291], ["Si", 0.125, 0.125, 0.2872], ["Si", 0.375, 0.375, 0.2872], ["Si", 0.125, 0.625, 0.2872], ["Si", 0.375, 0.875, 0.2872], ["Si", 0.625, 0.125, 0.2872], ["Si", 0.875, 0.375, 0.2872], ["Si", 0.625, 0.625, 0.2872], ["Si", 0.875, 0.875, 0.2872], ["Si", 0.0, 0.0, 0.2462], ["Si", 0.25, 0.25, 0.2462], ["Si", 0.0, 0.5, 0.2462], ["Si", 0.25, 0.75, 0.2462], ["Si", 0.5, 0.0, 0.2462], ["Si", 0.75, 0.25, 0.2462], ["Si", 0.5, 0.5, 0.2462], ["Si", 0.75, 0.75, 0.2462], ["Si", 0.125, 0.375, 0.2052], ["Si", 0.375, 0.125, 0.2052], ["Si", 0.125, 0.875, 0.2052], ["Si", 0.375, 0.625, 0.2052], ["Si", 0.625, 0.375, 0.2052], ["Si", 0.875, 0.125, 0.2052], ["Si", 0.625, 0.875, 0.2052], ["Si", 0.875, 0.625, 0.2052], ["Si", 0.0, 0.25, 0.1641], ["Si", 0.25, 0.0, 0.1641], ["Si", 0.0, 0.75, 0.1641], ["Si", 0.25, 0.5, 0.1641], ["Si", 0.5, 0.25, 0.1641], ["Si", 0.75, 0.0, 0.1641], ["Si", 0.5, 0.75, 0.1641], ["Si", 0.75, 0.5, 0.1641], ["Si", 0.125, 0.125, 0.1231], ["Si", 0.375, 0.375, 0.1231], ["Si", 0.125, 0.625, 0.1231], ["Si", 0.375, 0.875, 0.1231], ["Si", 0.625, 0.125, 0.1231], ["Si", 0.875, 0.375, 0.1231], ["Si", 0.625, 0.625, 0.1231], ["Si", 0.875, 0.875, 0.1231], ["Si", 0.0038, 0.9976, 0.0794], ["Si", 0.2461, 0.2538, 0.0802], ["Si", 0.001, 0.5016, 0.0808], ["Si", 0.2556, 0.748, 0.0805], ["Si", 0.4972, 0.0013, 0.0813], ["Si", 0.7536, 0.2472, 0.083], ["Si", 0.4958, 0.5061, 0.0808], ["Si", 0.7476, 0.7553, 0.0809], ["Si", 0.1262, 0.3808, 0.0369], ["Si", 0.3711, 0.1301, 0.0392], ["Si", 0.1383, 0.8744, 0.0375], ["Si", 0.3824, 0.6339, 0.0345], ["Si", 0.6279, 0.3773, 0.045], ["Si", 0.8764, 0.1259, 0.0389], ["Si", 0.6127, 0.8701, 0.0401], ["Si", 0.8794, 0.6331, 0.0396], ["Si", 0.9701, 0.2841, 0.9974], ["Si", 0.2711, 0.9946, 0.9932], ["Si", 0.0351, 0.7251, 0.9977], ["Si", 0.243, 0.5152, 0.9935], ["Si", 0.5263, 0.2358, 0.0037], ["Si", 0.7233, 0.0142, 0.0017], ["Si", 0.4464, 0.7756, 0.9785], ["Si", 0.7577, 0.4925, 0.0036], ["O", 0.4256, 0.6439, 0.605], ["Sr", 0.4252, 0.4107, 0.6026], ["Sr", 0.5004, 0.5906, 0.915], ["O", 0.7057, 0.4626, 0.5179], ["O", 0.0051, 0.2401, 0.9519], ["Sr", 0.2443, 0.0697, 0.8681], ["Hf", 0.1839, 0.2643, 0.6694], ["O", 0.0301, 0.628, 0.8487], ["O", 0.2476, 0.4523, 0.7663], ["O", 0.7664, 0.9617, 0.9579], ["Hf", 0.8723, 0.0666, 0.8482], ["Sr", 0.9999, 0.5297, 0.6385], ["Sr", 0.9771, 0.3297, 0.7554], ["O", 0.2171, 0.318, 0.6088], ["O", 0.5068, 0.3274, 0.7682], ["Sr", 0.0217, 0.8437, 0.6751], ["Hf", 0.374, 0.7885, 0.8297], ["O", 0.2048, 0.2101, 0.4485], ["Hf", 0.0071, 0.2908, 0.8902], ["O", 0.8964, 0.9638, 0.6148], ["Sr", 0.5731, 0.5094, 0.8103], ["O", 0.7731, 0.7236, 0.5161], ["O", 0.3089, 0.1688, 0.798], ["O", 0.2355, 0.7372, 0.4573], ["O", 0.7189, 0.0614, 0.8128], ["O", 0.0459, 0.5283, 0.4501], ["O", 0.4953, 0.6906, 0.5217], ["O", 0.7256, 0.6188, 0.8648], ["O", 0.6371, 0.8072, 0.6057], ["O", 0.4383, 0.0154, 0.731], ["Sr", 0.2169, 0.0128, 0.7509], ["O", 0.1998, 0.3101, 0.8878], ["O", 0.3641, 0.3745, 0.4229], ["O", 0.0351, 0.1078, 0.8756], ["O", 0.9588, 0.0384, 0.7921], ["O", 0.3466, 0.7176, 0.9475], ["O", 0.8898, 0.984, 0.7061], ["Sr", 0.2334, 0.6499, 0.7279], ["O", 0.1572, 0.0931, 0.6532], ["Hf", 0.4942, 0.8083, 0.5691], ["Hf", 0.637, 0.62, 0.4949], ["O", 0.0273, 0.008, 0.4546], ["O", 0.2147, 0.8546, 0.8515], ["O", 0.8552, 0.8683, 0.4232], ["Hf", 0.8826, 0.5248, 0.8461], ["O", 0.5693, 0.7787, 0.9494], ["Sr", 0.2599, 0.5223, 0.4795], ["O", 0.0359, 0.7435, 0.7447], ["O", 0.5611, 0.9525, 0.5389], ["O", 0.6086, 0.0884, 0.6524], ["Sr", 0.7129, 0.9025, 0.6685], ["Sr", 0.5943, 0.2636, 0.696], ["O", 0.8537, 0.3796, 0.9889], ["Hf", 0.8094, 0.0439, 0.7552], ["Sr", 0.8296, 0.6838, 0.739], ["Sr", 0.3927, 0.0041, 0.6584], ["O", 0.6357, 0.4159, 0.6343], ["O", 0.094, 0.7435, 0.6048], ["Hf", 0.1981, 0.2877, 0.5499], ["O", 0.6928, 0.8889, 0.7516], ["Hf", 0.7305, 0.3874, 0.5823], ["O", 0.5311, 0.7216, 0.7923], ["O", 0.4025, 0.9226, 0.9816], ["Sr", 0.0355, 0.8181, 0.8132], ["Sr", 0.6834, 0.8276, 0.8311], ["O", 0.3385, 0.8792, 0.5936], ["Hf", 0.3732, 0.3147, 0.9138], ["Sr", 0.5435, 0.9914, 0.9251], ["Sr", 0.1148, 0.9781, 0.5904], ["Sr", 0.2494, 0.0011, 0.4759], ["Sr", 0.7847, 0.7336, 0.9343], ["O", 0.5203, 0.5072, 0.4565], ["O", 0.4286, 0.1535, 0.8935], ["O", 0.8989, 0.4396, 0.9008], ["Sr", 0.5476, 0.2932, 0.4943], ["O", 0.0752, 0.3844, 0.5227], ["O", 0.6729, 0.7145, 0.4418], ["O", 0.4891, 0.9115, 0.8532], ["O", 0.1606, 0.1165, 0.5336], ["Sr", 0.7127, 0.3363, 0.9274], ["O", 0.1277, 0.6122, 0.9816], ["Hf", 0.3286, 0.2966, 0.7535], ["O", 0.2149, 0.569, 0.6591], ["O", 0.36, 0.6263, 0.8552], ["Sr", 0.6795, 0.0832, 0.5849], ["O", 0.8128, 0.5178, 0.7891], ["O", 0.3635, 0.2902, 0.6894], ["O", 0.5875, 0.2807, 0.5634], ["O", 0.8841, 0.3658, 0.425], ["O", 0.3654, 0.8886, 0.4161], ["O", 0.9966, 0.3649, 0.8321], ["O", 0.6933, 0.5384, 0.962], ["O", 0.995, 0.7838, 0.9542], ["Sr", 0.8493, 0.7621, 0.5863], ["Sr", 0.984, 0.0115, 0.9439], ["Sr", 0.8977, 0.1575, 0.6563], ["O", 0.8528, 0.5317, 0.5843], ["Sr", 0.5194, 0.1624, 0.8223], ["O", 0.3457, 0.3646, 0.5286], ["O", 0.8392, 0.6923, 0.6673], ["O", 0.7476, 0.1955, 0.4574], ["O", 0.6262, 0.1286, 0.9863], ["O", 0.2511, 0.8265, 0.6755], ["Sr", 0.9949, 0.2166, 0.4783], ["Hf", 0.5043, 0.8516, 0.7454], ["Hf", 0.2634, 0.7166, 0.628], ["O", 0.7929, 0.2086, 0.732], ["O", 0.1656, 0.2194, 0.7303], ["O", 0.0192, 0.3417, 0.6769], ["O", 0.2074, 0.0301, 0.951], ["O", 0.4951, 0.3023, 0.9608], ["O", 0.2978, 0.4611, 0.951], ["Sr", 0.923, 0.5442, 0.5142], ["O", 0.4861, 0.3966, 0.8768], ["O", 0.5014, 0.0505, 0.4512], ["Sr", 0.6179, 0.6284, 0.649], ["O", 0.8607, 0.9014, 0.8702], ["Sr", 0.167, 0.7039, 0.9094], ["Sr", 0.678, 0.935, 0.4795], ["Sr", 0.204, 0.4718, 0.8352], ["O", 0.8213, 0.2055, 0.8833], ["O", 0.5233, 0.7714, 0.6948], ["O", 0.3232, 0.8191, 0.7713], ["O", 0.8366, 0.2497, 0.5917]]}, "structure_after_r2scan": {"lattice_angstrom": [[10.88, 0.0, 0.0], [0.0, 10.88, 0.0], [0.0, 0.0, 33.144]], "sites_fractional": [["Si", 0.9719, 0.9617, 0.4133], ["Si", 0.2624, 0.265, 0.4087], ["Si", 0.9853, 0.4764, 0.412], ["Si", 0.2705, 0.7708, 0.4123], ["Si", 0.4736, 0.9945, 0.4082], ["Si", 0.7739, 0.2598, 0.4141], ["Si", 0.4771, 0.4714, 0.4103], ["Si", 0.7555, 0.7634, 0.4064], ["Si", 0.1222, 0.3744, 0.3686], ["Si", 0.3688, 0.1283, 0.3664], ["Si", 0.1197, 0.8659, 0.3711], ["Si", 0.3757, 0.6236, 0.3716], ["Si", 0.6266, 0.3664, 0.3725], ["Si", 0.8781, 0.1191, 0.3718], ["Si", 0.621, 0.882, 0.3685], ["Si", 0.8735, 0.6188, 0.3712], ["Si", 0.999, 0.2457, 0.3285], ["Si", 0.2423, 0.9964, 0.3285], ["Si", 0.9974, 0.7441, 0.3287], ["Si", 0.2493, 0.5017, 0.3287], ["Si", 0.5017, 0.2495, 0.328], ["Si", 0.75, 0.003, 0.3283], ["Si", 0.4993, 0.749, 0.3288], ["Si", 0.7467, 0.4969, 0.3295], ["Si", 0.125, 0.125, 0.2872], ["Si", 0.375, 0.375, 0.2872], ["Si", 0.125, 0.625, 0.2872], ["Si", 0.375, 0.875, 0.2872], ["Si", 0.625, 0.125, 0.2872], ["Si", 0.875, 0.375, 0.2872], ["Si", 0.625, 0.625, 0.2872], ["Si", 0.875, 0.875, 0.2872], ["Si", 0.0, 0.0, 0.2462], ["Si", 0.25, 0.25, 0.2462], ["Si", 0.0, 0.5, 0.2462], ["Si", 0.25, 0.75, 0.2462], ["Si", 0.5, 0.0, 0.2462], ["Si", 0.75, 0.25, 0.2462], ["Si", 0.5, 0.5, 0.2462], ["Si", 0.75, 0.75, 0.2462], ["Si", 0.125, 0.375, 0.2052], ["Si", 0.375, 0.125, 0.2052], ["Si", 0.125, 0.875, 0.2052], ["Si", 0.375, 0.625, 0.2052], ["Si", 0.625, 0.375, 0.2052], ["Si", 0.875, 0.125, 0.2052], ["Si", 0.625, 0.875, 0.2052], ["Si", 0.875, 0.625, 0.2052], ["Si", 0.0, 0.25, 0.1641], ["Si", 0.25, 0.0, 0.1641], ["Si", 0.0, 0.75, 0.1641], ["Si", 0.25, 0.5, 0.1641], ["Si", 0.5, 0.25, 0.1641], ["Si", 0.75, 0.0, 0.1641], ["Si", 0.5, 0.75, 0.1641], ["Si", 0.75, 0.5, 0.1641], ["Si", 0.125, 0.125, 0.1231], ["Si", 0.375, 0.375, 0.1231], ["Si", 0.125, 0.625, 0.1231], ["Si", 0.375, 0.875, 0.1231], ["Si", 0.625, 0.125, 0.1231], ["Si", 0.875, 0.375, 0.1231], ["Si", 0.625, 0.625, 0.1231], ["Si", 0.875, 0.875, 0.1231], ["Si", 0.005, 0.9962, 0.0803], ["Si", 0.2464, 0.2534, 0.0812], ["Si", 0.0015, 0.5003, 0.0813], ["Si", 0.2568, 0.7456, 0.081], ["Si", 0.4982, 0.0004, 0.082], ["Si", 0.7542, 0.2465, 0.0838], ["Si", 0.4959, 0.5047, 0.0821], ["Si", 0.7465, 0.7563, 0.0813], ["Si", 0.1263, 0.3776, 0.0378], ["Si", 0.3711, 0.1292, 0.0408], ["Si", 0.1386, 0.8731, 0.0387], ["Si", 0.3832, 0.6286, 0.0361], ["Si", 0.6278, 0.3765, 0.0466], ["Si", 0.877, 0.1241, 0.0404], ["Si", 0.6108, 0.8692, 0.0399], ["Si", 0.8777, 0.6325, 0.0412], ["Si", 0.9696, 0.2802, 0.0002], ["Si", 0.2735, 0.9922, 0.9951], ["Si", 0.0339, 0.7226, 0.0001], ["Si", 0.2424, 0.514, 0.9963], ["Si", 0.5262, 0.2353, 0.0058], ["Si", 0.724, 0.0152, 0.0039], ["Si", 0.4554, 0.7766, 0.9847], ["Si", 0.7589, 0.4897, 0.0054], ["O", 0.4175, 0.6328, 0.6076], ["Sr", 0.4167, 0.403, 0.601], ["Sr", 0.4908, 0.5835, 0.9227], ["O", 0.6948, 0.4576, 0.5195], ["O", 0.0013, 0.2334, 0.9544], ["Sr", 0.2435, 0.0622, 0.8732], ["Hf", 0.178, 0.2503, 0.6722], ["O", 0.0315, 0.6181, 0.8523], ["O", 0.2437, 0.4426, 0.7699], ["O", 0.7674, 0.9604, 0.9603], ["Hf", 0.8685, 0.0562, 0.8511], ["Sr", 0.9923, 0.5132, 0.639], ["Sr", 0.9709, 0.3181, 0.7589], ["O", 0.2106, 0.3011, 0.6112], ["O", 0.5015, 0.3178, 0.7711], ["Sr", 0.0152, 0.8334, 0.6771], ["Hf", 0.3688, 0.7797, 0.8336], ["O", 0.2078, 0.2069, 0.4497], ["Hf", 0.0043, 0.2799, 0.8928], ["O", 0.8904, 0.9523, 0.6186], ["Sr", 0.5767, 0.4957, 0.8146], ["O", 0.7635, 0.7165, 0.5199], ["O", 0.305, 0.1604, 0.8014], ["O", 0.2331, 0.7402, 0.4581], ["O", 0.7139, 0.05, 0.8161], ["O", 0.049, 0.5156, 0.4539], ["O", 0.4838, 0.6751, 0.5244], ["O", 0.73, 0.6105, 0.8656], ["O", 0.627, 0.7991, 0.6083], ["O", 0.4346, 0.9967, 0.7345], ["Sr", 0.2129, 0.0014, 0.7556], ["O", 0.1962, 0.3004, 0.8919], ["O", 0.3651, 0.3716, 0.424], ["O", 0.0312, 0.0971, 0.8789], ["O", 0.9528, 0.0291, 0.7949], ["O", 0.3463, 0.7199, 0.9549], ["O", 0.8803, 0.9688, 0.7097], ["Sr", 0.2244, 0.6382, 0.7304], ["O", 0.1508, 0.0784, 0.657], ["Hf", 0.4859, 0.7973, 0.5707], ["Hf", 0.6294, 0.6156, 0.4963], ["O", 0.0278, 0.0054, 0.456], ["O", 0.2103, 0.8517, 0.8537], ["O", 0.8541, 0.8681, 0.4254], ["Hf", 0.8853, 0.5137, 0.8485], ["O", 0.5707, 0.7733, 0.9515], ["Sr", 0.2706, 0.5305, 0.4803], ["O", 0.0296, 0.7352, 0.7479], ["O", 0.552, 0.9396, 0.5402], ["O", 0.6007, 0.0757, 0.6557], ["Sr", 0.7057, 0.8897, 0.6712], ["Sr", 0.5869, 0.254, 0.6977], ["O", 0.8556, 0.3779, 0.9911], ["Hf", 0.8023, 0.0319, 0.7586], ["Sr", 0.8248, 0.6717, 0.7413], ["Sr", 0.3851, 0.9904, 0.6618], ["O", 0.6236, 0.4043, 0.6346], ["O", 0.0884, 0.7342, 0.6065], ["Hf", 0.1873, 0.2788, 0.5518], ["O", 0.6869, 0.8737, 0.7566], ["Hf", 0.7199, 0.3764, 0.583], ["O", 0.5241, 0.7074, 0.7978], ["O", 0.4068, 0.9247, 0.9845], ["Sr", 0.0308, 0.8074, 0.8171], ["Sr", 0.6779, 0.8182, 0.8344], ["O", 0.3332, 0.8687, 0.597], ["Hf", 0.3703, 0.3101, 0.9164], ["Sr", 0.5469, 0.9858, 0.9278], ["Sr", 0.1106, 0.969, 0.5922], ["Sr", 0.249, 0.9975, 0.4766], ["Sr", 0.7848, 0.727, 0.9354], ["O", 0.517, 0.5076, 0.4564], ["O", 0.4304, 0.1498, 0.8969], ["O", 0.8956, 0.4291, 0.9028], ["Sr", 0.5408, 0.2866, 0.4924], ["O", 0.0494, 0.3634, 0.5289], ["O", 0.6734, 0.7154, 0.4445], ["O", 0.4829, 0.9045, 0.8563], ["O", 0.1627, 0.1063, 0.5363], ["Sr", 0.7119, 0.327, 0.9309], ["O", 0.1261, 0.6093, 0.9849], ["Hf", 0.3228, 0.2867, 0.7565], ["O", 0.2041, 0.5587, 0.6614], ["O", 0.3464, 0.6263, 0.8634], ["Sr", 0.6651, 0.0734, 0.5871], ["O", 0.8158, 0.5017, 0.791], ["O", 0.3568, 0.2766, 0.693], ["O", 0.5778, 0.2698, 0.563], ["O", 0.8811, 0.3679, 0.426], ["O", 0.3688, 0.8873, 0.4182], ["O", 0.9987, 0.3551, 0.8349], ["O", 0.6931, 0.5328, 0.9637], ["O", 0.9935, 0.7786, 0.9562], ["Sr", 0.8415, 0.7523, 0.5884], ["Sr", 0.9854, 0.0043, 0.9479], ["Sr", 0.8886, 0.1446, 0.6595], ["O", 0.8393, 0.5226, 0.5868], ["Sr", 0.5154, 0.1538, 0.8256], ["O", 0.3306, 0.3659, 0.5308], ["O", 0.8341, 0.6805, 0.6695], ["O", 0.7435, 0.1987, 0.4578], ["O", 0.6276, 0.1307, 0.9878], ["O", 0.2458, 0.8127, 0.6784], ["Sr", 0.9941, 0.2158, 0.4752], ["Hf", 0.4992, 0.8333, 0.7493], ["Hf", 0.2562, 0.7052, 0.6304], ["O", 0.7854, 0.1956, 0.7349], ["O", 0.1601, 0.2073, 0.7338], ["O", 0.0137, 0.328, 0.6797], ["O", 0.21, 0.0264, 0.9526], ["O", 0.4913, 0.3034, 0.9633], ["O", 0.2949, 0.4599, 0.9531], ["Sr", 0.9137, 0.5324, 0.5152], ["O", 0.4768, 0.3947, 0.8783], ["O", 0.5021, 0.0521, 0.4524], ["Sr", 0.6128, 0.6163, 0.6497], ["O", 0.8566, 0.8905, 0.8727], ["Sr", 0.1729, 0.6999, 0.9136], ["Sr", 0.6747, 0.9339, 0.4801], ["Sr", 0.2055, 0.4624, 0.8394], ["O", 0.8158, 0.1971, 0.8849], ["O", 0.524, 0.7502, 0.6995], ["O", 0.3175, 0.8037, 0.7747], ["O", 0.822, 0.2391, 0.5963]]}, "definitions": "The barrier for holes is the channel's valence edge less the insulator's, and that for electrons is the insulator's conduction edge less the channel's. By our own rule, the glass's valence edge passes over one filled level for every 20 anions, which in oxides usually puts it 0.2 to 0.7 eV under the highest, and with nitrogen can put it further. Its conduction edge passes over up to as many empty levels that are spread over fewer than ten atoms.", "run_times": ["r²SCAN and HSE06 on the channel's crystal in our DFT code (8 atoms): 26 s on 16 vCPUs (Intel Xeon).", "melt, quench and vibrations of the glass with PET-MAD, 6 runs (99 atoms): 1,727 to 2,499 s each on 4 vCPUs (AMD EPYC).", "r²SCAN relaxation of the glass in our DFT code, 6 runs (99 atoms): 224 to 1,028 s each on 16 vCPUs (AMD EPYC, Intel Xeon).", "levels of the glass in our DFT code, once with HSE06 and twice with dielectric-dependent PBE0, 6 runs (99 atoms): 492 to 1,170 s each on 16 vCPUs (AMD EPYC, Intel Xeon).", "melt and quench of the insulator on the channel with PET-MAD, 10 runs (212 atoms): 420 to 1,665 s each on 16 vCPUs (AMD EPYC, Intel Xeon).", "r²SCAN relaxation of the stack in our DFT code, 10 runs (212 atoms): 144 to 443 s each on 16 vCPUs (AMD EPYC, Intel Xeon)."]}